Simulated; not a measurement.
{"formula": "AgAuP3", "space_group": "C2/m", "property": "Seebeck coefficient against doping and temperature", "of": {"carriers": "holes"}, "method": {"name": "Boltzmann equation at a constant relaxation time, on HSE06's bands with spin–orbit coupling, as our own script fitted them to its levels and r²SCAN's", "program": "Our DFT code and BoltzTraP2 26.3.1", "known_error": "In our tests on 16 doped crystals with gaps under 1 eV in r²SCAN, it missed 66 measured coefficients by 20 μV/K in the median, and nine in ten by under 70."}, "notes": ["BoltzTraP2 interpolated the bands from 449 k-points that symmetry leaves distinct, and misses further points near the edges by about 3 meV.", "The undoped values hang on the gap, and the coefficient above all on the assumption that electrons and holes have the same relaxation time. At 300 and 600 K they hold only for a perfect crystal, since a real one's defects can outnumber so few carriers. At 300 K the coefficient can be tens of μV/K off, since the sums count no state over 18 kT from the Fermi level.", "Each mass is that of one parabolic band with as many holes and the same conductivity or Seebeck coefficient. Those are of the holes alone, and count the undoped crystal's own among them.", "The values without an axis are for grains of all orientations side by side. In so low a symmetry the axes are the conductivity's principal ones, which are found anew at each doping and temperature.", "While one sign of carrier conducts, the coefficient depends on how the relaxation time changes with energy, and not on its length. The second set of values has scattering in proportion to the density of states, which in doped crystals missed measurements by more, nearly always falling short, and sometimes had the wrong sign.", "Doping only moves the Fermi level in the static crystal's bands, which is crude at 10²¹ per cm³. Phonon drag and polarons are left out, and whether the crystal can be so doped or so heated isn't calculated."], "caution": "The crystal's structure or ground state is in some doubt; see the notes after the results.", "structure": {"cell": {"a": 5.829, "b": 14.81, "c": 4.727, "beta": 106.85}, "sites": [["Ag", "4e", 0.25, 0.25, 0], ["Au", "4h", 0, 0.1096, 0.5], ["P", "4i", 0.3171, 0, 0.0335], ["P", "8j", 0.1671, 0.3802, 0.681]], "relaxed_in": "r²SCAN", "starting_structure": "a calculated one, made by putting other elements into a structure from the Materials Project or the Crystallography Open Database and relaxing it with the learned potential PET-OMat"}, "values": {"net_doping_per_cm3": [1e+18, 1e+19, 1e+20, 1e+21], "seebeck_coefficient_microvolt_per_K": {"300 K": [387, 198, 70, 29], "600 K": [472, 298, 140, 61], "900 K": [39, 349, 199, 91]}, "seebeck_coefficient_with_scattering_by_density_of_states_microvolt_per_K": {"300 K": [332, 148, 19, -3], "600 K": [389, 224, 60, 0], "900 K": [-134, 239, 102, 7]}, "seebeck_coefficient_by_axis_microvolt_per_K": {"best conducting": {"300 K": [390, 202, 75, 21], "600 K": [484, 302, 140, 51], "900 K": [-64, 354, 190, 83]}, "second": {"300 K": [383, 193, 56, 48], "600 K": [467, 279, 114, 84], "900 K": [92, 332, 166, 110]}, "third": {"300 K": [389, 200, 82, 15], "600 K": [435, 329, 193, 42], "900 K": [221, 360, 276, 74]}}, "conductivity_over_relaxation_time_1e18_per_ohm_m_s": {"300 K": [0.073, 0.71, 5.9, 36], "600 K": [0.065, 0.63, 5.4, 35], "900 K": [0.17, 0.56, 4.9, 33]}, "conductivity_over_relaxation_time_by_axis_1e18_per_ohm_m_s": {"best conducting": {"300 K": [0.11, 1.1, 10, 52], "600 K": [0.1, 1.0, 9.2, 50], "900 K": [0.26, 0.9, 8.0, 47]}, "second": {"300 K": [0.079, 0.77, 5.6, 38], "600 K": [0.065, 0.62, 4.8, 37], "900 K": [0.13, 0.49, 4.0, 34]}, "third": {"300 K": [0.025, 0.24, 2.0, 19], "600 K": [0.025, 0.23, 2.3, 19], "900 K": [0.11, 0.28, 2.7, 18]}}, "undoped_seebeck_coefficient_microvolt_per_K": {"300 K": -310, "600 K": -189, "900 K": -154}, "undoped_seebeck_coefficient_with_scattering_by_density_of_states_microvolt_per_K": {"300 K": -470, "600 K": -314, "900 K": -258}, "undoped_seebeck_coefficient_by_axis_microvolt_per_K": {"best conducting": {"300 K": -671, "600 K": -393, "900 K": -299}, "second": {"300 K": 11, "600 K": 47, "900 K": 66}, "third": {"300 K": 503, "600 K": 172, "900 K": 41}}, "undoped_conductivity_over_relaxation_time_1e18_per_ohm_m_s": {"300 K": 2.8e-05, "600 K": 0.016, "900 K": 0.18}, "undoped_conductivity_over_relaxation_time_by_axis_1e18_per_ohm_m_s": {"best conducting": {"300 K": 5e-05, "600 K": 0.029, "900 K": 0.32}, "second": {"300 K": 1.8e-05, "600 K": 0.011, "900 K": 0.12}, "third": {"300 K": 1.5e-05, "600 K": 0.0089, "900 K": 0.097}}, "undoped_carriers_of_each_sign_per_cm3": {"300 K": 130000000000000.0, "600 K": 8.6e+16, "900 K": 1.1e+18}, "fermi_level_below_the_valence_band_top_eV": {"300 K": [-0.05, 0.02, 0.15, 0.44], "600 K": [-0.16, -0.04, 0.13, 0.42], "900 K": [-0.27, -0.12, 0.08, 0.4]}, "conductivity_mass_in_electron_masses": {"300 K": [0.39, 0.4, 0.48, 0.78], "600 K": [0.44, 0.45, 0.52, 0.81], "900 K": [0.52, 0.52, 0.58, 0.85]}, "seebeck_mass_in_electron_masses": {"300 K": [0.44, 0.44, 0.52, 0.98], "600 K": [0.49, 0.5, 0.59, 1.0], "900 K": [0.6, 0.61, 0.69, 1.1]}, "highest_power_factor_over_relaxation_time_1e10_W_per_m_K2_s": {"300 K": 3.7, "600 K": 13, "900 K": 27}, "doping_at_that_power_factor_per_cm3": {"300 K": 4e+20, "600 K": 5e+20, "900 K": 1e+21}, "seebeck_coefficient_at_that_power_factor_microvolt_per_K": {"300 K": 46, "600 K": 79, "900 K": 91}, "with_a_coefficient_of_at_least_100_microvolt_per_K": {"highest_power_factor_over_relaxation_time_1e10_W_per_m_K2_s": {"300 K": 3.1, "600 K": 13, "900 K": 27}, "doping_at_that_power_factor_per_cm3": {"300 K": 2e+19, "600 K": 3e+20, "900 K": 8e+20}, "seebeck_coefficient_at_that_power_factor_microvolt_per_K": {"300 K": 136, "600 K": 101, "900 K": 100}}, "gap_of_these_bands_eV": 0.56}, "ground_state": {"method": "r²SCAN", "program": "our DFT code", "energy_above_hull_meV_per_atom": 7, "magnetic_order": "none"}, "repeats": [{"of": "Boltzmann transport at a constant relaxation time", "report": ["VASP repeated HSE06, without spin–orbit coupling and on a coarser k-mesh, at 20 of the fit's k-points, chiefly those near the carriers' band edges. Its levels near the edges there differ from our DFT code's by up to 15 meV, and the fit was made again with those differences added. What the finer mesh and the coupling do to the bands is still our DFT code's, and is unchecked. The interpolation, the sums and what is assumed of the scattering are the same for both codes.", "The bands then have a gap of 0.57 eV.", "At the same dopings, the Seebeck coefficients in μV/K are 388, 199, 70 and 29 at 300 K; 476, 298, 140 and 61 at 600 K; 57, 352, 199 and 91 at 900 K.", "Undoped, the coefficient is −324 at 300 K; −192 at 600 K; −157 at 900 K.", "The doped conductivities over the relaxation time, in 10¹⁸/(Ω m s), are 0.072, 0.71, 5.9 and 36 at 300 K; 0.064, 0.62, 5.4 and 35 at 600 K; 0.15, 0.55, 4.9 and 33 at 900 K."], "run_times": {"this_calculation": ["Our DFT code, HSE06 single point with band energies, 4 runs (10 atoms, 15 k-points, bands at 5 k-points): 9 to 13 s each on 16 vCPUs (AMD EPYC), summing to 42 s.", "BoltzTraP2, band interpolation and Boltzmann transport (10 atoms, 4 bands, 449 irreducible k-points): 21 s on 4 vCPUs (AMD EPYC).", "BoltzTraP2, band interpolation and search for valleys (10 atoms, 4 bands, 449 irreducible k-points): 17 s on 4 vCPUs (AMD EPYC)."]}}], "notes_on_the_results": {"notes": ["The bands are r²SCAN's, corrected by a fit to HSE06's own levels at 41 k-points. Near the edges the fit misses a point that is left out of it by about 3 meV, on average.", "The bands have a gap of 0.56 eV, against a gap of 0.19 eV in r²SCAN with spin–orbit coupling. HSE06 was made self-consistent on a thin k-mesh, which can widen a narrow gap by about 0.05 eV.", "Within 0.3 eV of their top, the valence bands have maxima at Γ (one valley).", "The undoped crystal's own electrons and holes change the coefficient by 10 μV/K or more up to 10¹⁸ per cm³ at 600 K and up to 10¹⁹ at 900 K, and the second set's often at heavier doping and lower temperature too. Those values hang on the gap, and on giving electrons and holes the same relaxation time.", "The highest power factor is sought among the dopings of 10¹⁷ to 10²¹ per cm³ that give the coefficient the carriers' own sign, and leave the Fermi level within 0.5 eV of the gap. At 900 K it is still rising at one of those limits. At 300, 600 and 900 K its coefficient is under 100 μV/K in size, so the carriers' own conduction of heat would leave a poor thermoelectric.", "The remaining notes are on the crystal's structure and ground state.", "The crystal lies 7 meV per atom above another structure of this formula, one from our own calculations in space group C2/m too but with its atoms arranged differently.", "In r²SCAN, a gap as narrow as this crystal's is often half the real one, or less."]}, "run_times": {"this_property": ["Our DFT code, r²SCAN+SOC single point with band energies, 7 runs (10 atoms, 90 k-points): from 10 s (bands at 11 k-points) to 38 s (bands at 116 k-points) on 16 vCPUs, summing to 2.4 min.", "Our DFT code, HSE06+SOC single point with band energies, 2 runs (10 atoms, 24 k-points, light settings): 66 s (bands at 12 k-points) and 68 s (bands at 18 k-points) on 16 vCPUs (AMD EPYC).", "BoltzTraP2, band interpolation and Boltzmann transport (10 atoms, 4 bands, 449 irreducible k-points): 31 s on 4 vCPUs (AMD EPYC).", "BoltzTraP2, band interpolation and search for valleys (10 atoms, 4 bands, 449 irreducible k-points): 26 s on 4 vCPUs (AMD EPYC)."]}}